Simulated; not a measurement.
{"formula": "BaO", "space_group": "P6_3/mmc", "property": "relaxed structure and formation energy", "method": {"name": "r²SCAN", "program": "dft", "known_error": "On oxides and halides in our tests, it missed measured formation enthalpies by 0.07 eV per atom and volumes by 1% on average. Its competing phases and elements may have used any of our builds. Put on one zero, their energies agreed within 0.13 meV per atom in nine of ten, but about one magnetic run in fifty ended in another state."}, "notes": ["The hull is built from a list of measured and predicted phases of these elements, in the same method. Most of those were relaxed by a learned potential and then loosely by DFT, which in a few left the potential's cell as it was.", "A label such as Ba1 counts that element's sites, in the structure's order.", "The formation energy is relative to bcc Ba and O₂ molecules.", "The gap in r²SCAN is typically 20 to 30% too narrow, by our tests."], "values": {"formation_energy_eV_per_atom": -2.75, "energy_above_hull_meV_per_atom": 10, "cohesive_energy_eV_per_atom": 5.19, "band_gap_eV": 2.74, "gap_is_direct": true, "least_direct_gap_eV": 2.74, "density_g_per_cm3": 6.05, "volume_Å3_per_atom": 21.04, "magnetic_order": "none", "dimensions_of_bonding": 3, "is_polar": false, "nearest_neighbours_Å": {"Ba–O": 2.75}, "neighbours": {"Ba1, Ba2, Ba3, Ba4 and Ba5": "6 O at 2.75 to 2.77 Å", "O1, O2, O3 and O4": "6 Ba at 2.75 to 2.77 Å"}, "shortest_distances_of_other_pairs_Å": {"Ba–Ba": 3.86}, "lowest_mixture_of_other_formulas": [{"formula": "Ba4O3", "space_group": "R-3m", "share_of_atoms": 0.7, "formation_energy_eV_per_atom": -2.317, "structure_is_from": "Alexandria"}, {"formula": "BaO2", "space_group": "I4/mmm", "share_of_atoms": 0.3, "formation_energy_eV_per_atom": -2.087, "structure_is_from": "the Materials Project"}], "energy_above_that_mixture_meV_per_atom": -502}, "measured": ["Measured on BaO (Fm-3m): band gap 3.95 eV.", "Measured on BaO (Fm-3m): band gap 4.2 eV (single crystal).", "Measured on BaO (rocksalt, Fm-3m): band gap 4.0 eV.", "Measured on BaO (Fm-3m): cohesive energy 5.09 eV per atom (298 K, standard enthalpy of atomisation).", "Measured on BaO (Fm-3m): cohesive energy 5.0837 eV per atom (0 K).", "Measured on BaO (Fm-3m): cohesive energy 983 kJ/mol (298 K, standard enthalpy of atomisation).", "Measured on BaO (Fm-3m): density 5.992 g/cm³.", "Measured on BaO (Fm-3m): formation enthalpy -548 kJ/mol (quoted experimental value).", "Measured on BaO (cubic, Fm-3m): formation enthalpy -548.1 kJ/mol (298 K).", "Measured on BaO (rock-salt, Fm-3m): formation enthalpy -133.4 kcal/mol (298 K).", "Measured on BaO (NaCl type, Fm-3m): smallest direct gap 3.98 eV (single crystal, 2 K, direct gap at X point)."], "structure": {"cell": {"a": 3.865, "c": 52.048}, "sites": [["Ba", "2a", 0, 0, 0], ["Ba", "2c", "1/3", "2/3", 0.25], ["Ba", "4e", 0, 0, 0.1252], ["Ba", "4f", "1/3", "2/3", 0.0626], ["Ba", "4f", "1/3", "2/3", 0.6874], ["O", "4e", 0, 0, 0.2184], ["O", "4f", "1/3", "2/3", 0.1563], ["O", "4f", "1/3", "2/3", 0.531], ["O", "4f", "1/3", "2/3", 0.5942]], "relaxed_in": "r²SCAN", "before_relaxation": {"source": "a calculated one from the Materials Project", "space_group": "Pbcm", "cell": {"a": 3.925, "b": 6.836, "c": 52.661}, "sites": [["Ba", "4c", 0.2487, 0.25, 0], ["Ba", "4d", 0.2518, 0.0308, 0.25], ["Ba", "8e", 0.2497, 0.5345, 0.5627], ["Ba", "8e", 0.2506, 0.6903, 0.1875], ["Ba", "8e", 0.2516, 0.1694, 0.6252], ["O", "8e", 0.2325, 0.011, 0.1563], ["O", "8e", 0.2417, 0.1398, 0.7183], ["O", "8e", 0.2436, 0.6584, 0.0944], ["O", "8e", 0.2503, 0.5891, 0.0307]]}}, "notes_on_the_results": {"notes": ["DFT reaches this structure both by itself and after a learned potential has taken the relaxation's first steps. No distortion of lower symmetry was looked for, except any that an order of spins or orbitals brings, so the crystal may be unstable against one.", "The crystal's relaxation began in space group Pbcm with 64 atoms in the primitive cell, and ended within 0.03 Å of the higher symmetry of space group P6_3/mmc.", "Through its 6 O, each Ba shares edges with 12 Ba, and corners with 6 Ba (Ba–O–Ba 179 to 180°).", "The crystal lies 10 meV per atom above another structure of this formula, a measured one (COD 9008599) in space group Fm-3m. That structure has a formation energy of −2.759 eV per atom and 21.3 Å³ per atom, and is listed with 2 atoms in its primitive cell. On its own mesh of k-points, that structure's gap is 2.4 eV in r²SCAN.", "No moments survive from a start with parallel spins.", "The band gap is direct, at M. The valence bands are as high at a point near k = (0.36, 0.24, 0), to within 0.01 eV. Here k is in the reciprocal axes of the conventional cell."]}, "run_times": {"relaxation_and_ground_state": ["The learned potential PET-MAD, first guess at the structure, which DFT may not use (64 atoms): 22 s on 4 vCPUs (AMD EPYC).", "r²SCAN single point, 4 runs: from 7 s (32 atoms, 100 k-points) to 60 s (64 atoms, 18 k-points, spin-polarised) on 16 vCPUs, summing to 2.0 min.", "r²SCAN relaxation, 4 runs: from 13 s (32 atoms, 36 k-points, 2 steps) to 52 s (64 atoms, 50 k-points, 2 steps) on 16 vCPUs, summing to 1.9 min.", "r²SCAN single point with band energies, 3 runs (32 atoms, 36 k-points): from 9 s (bands at 28 k-points) to 16 s (bands at 10 k-points) on 16 vCPUs, summing to 38 s.", "Together these used 75 vCPU-minutes."]}}